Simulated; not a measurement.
{"formula": "Ni3CuAl4", "space_group": "P4/mmm", "property": "optical response and colour of a metal", "method": {"name": "r²SCAN", "program": "dft", "known_error": "In our tests on 21 metals, its reflectance near 633 nm missed the measured one by 4 percentage points in the median, but by 19 to 28 in copper, TiN and AuAl₂, and in an earlier test by 38 in VN."}, "notes": ["The spectrum is that of independent particles, without local fields or spin–orbit coupling. The free electrons' damping isn't calculated, but taken as 0.1 eV. The transitions between bands are smeared by 0.1 eV, and their lifetimes, which would smooth peaks and dips, are left out.", "A reflectance is a flat surface's at normal incidence, and the colour is that of its mirror reflection in daylight. They and ε are means over polarisations. The film is free-standing and has that mean ε, and the sunlight is AM1.5G. The sphere is far smaller than the wavelength, and a value for a range is a mean over photon energy. The dip is the lowest clear local minimum from 390 to 750 nm, and its place is only rough.", "The lowest plasmon is taken as the first energy at which ε₁ rises through zero with an ε₂ under 2, or under 5 if that zero is sharp. The strongest peak of energy loss can lie far higher. Over 8 eV ε₁ often grazes zero, so the plasmon can be many eV wide, and another zero could have counted. Its energy hasn't been tested against measurement."], "structure": {"cell": {"a": 2.883, "c": 11.552}, "sites": [["Ni", "1a", 0, 0, 0], ["Ni", "2g", 0, 0, 0.2466], ["Cu", "1b", 0, 0, 0.5], ["Al", "2h", 0.5, 0.5, 0.1225], ["Al", "2h", 0.5, 0.5, 0.3665]], "relaxed_in": "r²SCAN", "starting_structure": "a calculated one from the Alexandria database"}, "values": {"unscreened_plasma_energy_of_free_electrons_eV": 6.54, "least_unscreened_plasma_energy_over_polarisations_eV": 6.01, "polarisation_of_plasmon_and_onset": "across c", "lowest_plasmon_eV": 17.8, "interband_onset_eV": null, "reflectance_percent": {"450 nm": 54, "550 nm": 53, "633 nm": 41, "650 nm": 38}, "permittivity_at_633_nm": {"ε1": 6.6, "ε2": 13}, "dip_in_reflectance": {"wavelength_nm": 670, "reflectance_percent": 36}, "interband_ε2": {"0.5 eV": 43, "0.75 eV": 13, "1 eV": 8.5, "1.25 eV": 8.9, "1.5 eV": 7.5, "2 eV": 14, "3 eV": 10, "5 eV": 9.3}, "colour_CIELAB": {"L*": 77, "a*": -9, "b*": -2, "C*": 9}, "sunlight_absorbed_by_an_opaque_piece_percent": 37, "daylight_through_a_10_nm_film_percent": 23, "width_of_hyperbolic_range_eV": 0.0, "absorption_of_a_small_sphere_in_water_um2_per_um3": {"400 to 700 nm": 18, "700 to 1350 nm": 9.1}, "mean_interband_ε2_from_800_to_2500_nm": 13}, "ground_state": {"method": "r²SCAN", "program": "dft", "energy_above_hull_meV_per_atom": 11, "magnetic_order": "none"}, "notes_on_the_results": {"notes": ["The free electrons' plasma energy is 6.54 eV (6.8 across c and 6.0 along c). The plasmon is given for light polarised across c, where the crystal conducts best. That polarisation's ε₁ first rises through zero at 1.77 eV, but with an ε₂ of 8.5 that is too damped to count as a plasmon. The lowest zero that is sharp, or has little loss, is the plasmon at 17.80 eV.", "Up to 8 eV, the mean ε₂ of the transitions between bands has a local peak of 21 at 2.3 eV. For light polarised across c, the ε₂ of the transitions between bands is already over 1 at 0.3 eV, the lowest energy that is looked at, so no onset is given. A clear window, in which it stays under 1 just above the plasmon, is looked for only where the plasmon lies under 5 eV.", "Between 0.5 and 5 eV, a small sphere of it in water absorbs with its most prominent peak at 1.68 eV, where its cross-section for each volume is 22 μm² per μm³ and ε is −2.5 + 7.9i for the polarisation that absorbs most. By 5 eV that cross-section has risen further, to 50. The sphere's plasmon needs ε₁ near −3.5 and a small ε₂.", "From 4.41 eV to 5.15 eV, ε₁ is negative for one polarisation and positive for another, and that is the widest of several such stretches. But to count as hyperbolic it has to be larger in size than ε₂ in both, and no such range is 0.05 eV wide. Within that stretch it comes nearest at 4.50 eV, where ε is 1.1 + 11i across c and −1.1 + 11i along c."]}, "run_times": {"this_property": ["r²SCAN single point with independent-particle optics (8 atoms, 676 k-points, 47 empty bands, k·p interpolation between the k-points): 6.9 min on 4 vCPUs (AMD EPYC)."]}}